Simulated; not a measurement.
{"formula": "PbSe", "space_group": "Cmcm", "property": "orbital make-up of the electronic states", "method": {"name": "r²SCAN+rVV10, with Löwdin's projections of the states", "program": "our DFT code", "known_error": "In our tests on 61 crystals, our DFT code and VASP agreed within 0.05 eV on a centre and 1 point on a share nine times in ten, but another choice of orbitals often changes a share by 10 to 60% of itself, and typically moves a centre by 0.1 eV, or by 0.3 for an early metal's d and 0.7 for a metal's p."}, "notes": ["Our DFT code projects the states on free atoms' orbitals, made orthogonal by Löwdin's method, and our own script averages over energy, so counts and shares are approximate.", "A shell's centre is the mean energy of the middle 80% of its filled states, over all its element's atoms, and its marks are the means around their 10% and 90% points. Its count includes its share of the bonds, so a formally empty shell has one too.", "Energies are from the valence-band top, and states are counted down to −17 eV. A shell may have gaps between its marks, so its centre is a mean and needn't be a level. Weight in a distant band can pull a mark far out, and the centre too.", "The shares of the highest filled and the lowest empty state are means over any states that are degenerate with them. Those within 0.3 eV can differ, since a flatter band nearby can outweigh that state.", "The rest of the states lies in shells that aren't named, such as most elements' outer s, or in no orbital, as between the atoms.", "These states are calculated without spin–orbit coupling, which would split Pb 6p and Se 4p.", "The remaining notes are on the crystal's structure and ground state.", "A real form can lie above another if it is made at high pressure or temperature. DFT can also misrank two forms, as r²SCAN puts rutile above anatase, and hcp Co above bcc.", "Without spin–orbit coupling, the gap in r²SCAN+rVV10 of a compound of Pb, Bi or Po can be far wider than the real one, as it is in PbTe and Bi₂Te₃.", "With spin–orbit coupling a gap in r²SCAN+rVV10 is usually too narrow, so it needn't be nearer the real one than the gap without."], "structure": {"cell": {"a": 4.276, "b": 11.997, "c": 4.432}, "sites": [["Pb", "4c", 0, 0.1284, 0.25], ["Se", "4c", 0, 0.3624, 0.25]], "relaxed_in": "r²SCAN+rVV10", "starting_structure": "a calculated one from the Materials Project"}, "values": {"filled_shells": {"Pb 6s": {"electrons_per_atom": 1.9, "centre_eV": -7.28, "lower_mark_eV": -9.5, "upper_mark_eV": -1.7}, "Pb 6p": {"electrons_per_atom": 1.6, "centre_eV": null, "lower_mark_eV": null, "upper_mark_eV": -1.1}, "Se 4p": {"electrons_per_atom": 4.6, "centre_eV": -2.02, "lower_mark_eV": -5.1, "upper_mark_eV": -0.6}}, "shares_within_0.3_eV_of_the_valence_band_top_percent": {"Se 4p": 72, "Pb 6s": 17, "Pb 6p": 8, "the rest": 2}, "shares_within_0.3_eV_of_the_conduction_band_bottom_percent": {"Pb 6p": 74, "Se 4p": 7, "Pb 6s": 6, "the rest": 13}, "shares_of_the_highest_filled_state_percent": {"Se 4p": 73, "Pb 6s": 22, "Pb 6p": 4, "the rest": 1}, "shares_of_the_lowest_empty_state_percent": {"Pb 6p": 83, "Pb 6s": 7, "Se 4p": 1, "the rest": 9}}, "ground_state": {"method": "r²SCAN+rVV10", "program": "our DFT code", "energy_above_hull_meV_per_atom": 35, "magnetic_order": "none"}, "notes_on_the_results": {"notes": ["Part of Pb 6p lies far down, among the s bands, which pull its lower mark down to −12.0 eV, and can pull its centre too, which comes out at −3.59 eV, so neither is given as a value.", "The remaining notes are on the crystal's structure and ground state.", "The crystal lies 35 meV per atom above another structure of this formula, a measured one (COD 9011360) in space group Fm-3m."]}, "run_times": {"this_property": ["Our DFT code, r²SCAN+rVV10 single point with density of states (4 atoms, 6×6×6 k-mesh, 2,548-point k-mesh for the density of states): 7 s on 16 vCPUs (AMD EPYC)."]}}